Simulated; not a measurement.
{"material": "amorphous SiO₂/largely crystalline HfO₂ with an oxide layer of 50% Nd and 50% Sc, at 3.6×10¹⁴ cations/cm²", "family": "thinner and thicker dipole layers between amorphous silica and largely crystalline hafnia", "design": {"dopant": "Sc", "codopant": "Nd", "share": 50, "cations": 4}, "added_cations_1e14_per_cm2": {"Nd": 1.81, "Sc": 1.81}, "method": "Learned potentials made this structure. NEP89 quenched the two films, and PET-MAD relaxed them, and then, with every mass set to 25 u, melted the middle of the stack at 5000 K, held it at 3200 K for 4.5 ps, cooled it to 1400 K in 9 ps and then to 100 K, and relaxed it. r²SCAN in our DFT code at 500 eV (PAW, Γ point, dipole correction) then relaxed it for up to 12 steps, towards 0.12 eV/Å. Atoms tagged 0 stayed where the potentials put them, and those tagged 2 moved as one body. The undoped stacks' and crystalline oxides' values were calculated beforehand in our DFT code, with the same PAW files. A threshold shift is the vacuum step of a blank, which is the same stack with a layer of HfO₂, less this stack's. The learned potential is poor for open 4f shells, so it melted La in place of Nd, and only the DFT relaxation tells the two apart. There Nd is trivalent, with its 4f electrons held in the core, so their levels are left out of the gap. The blank's layer has as many cations as this one. What HSE06 adds to the blank is taken from a blank with eight. No cell was tested for whether bonds still join the silica to the hafnia.", "check_against_measurements": "At this dose the method failed its check. With La, Al and Y, mean shifts from the blank were 0.165 V off, where predicting no shift gives 0.166, though the three came out in the measured order. From the stack with no layer, which wasn't the check's zero, they were 0.05 V off. The measured values were interpolated or scaled from other doses, and the other elements and quantities are unchecked at this one. No measured shift was compared for Nd. Measured with Sc alone, in other stacks: −0.05 V for a whole film of its oxide, with fixed charge taken out (Adachi et al., ECS Transactions 11(4), 157, 2007).", "limits": "There is no silicon channel, gate metal or fixed charge, and the layer was put at the interface by hand. The potentials have no explicit long-range electrostatics. PET-MAD's energies favour large dipoles more than r²SCAN's do, so it probably exaggerates differences between layers. The slab's free faces can set its gap. The melt's height is fixed by an assumed volume for each oxide, which the added thickness mostly repeats.", "note": "This is one small glass. Its step scatters from glass to glass by 0.6 to 1.2 V, depending on the layer, so only the mean of many is a prediction. A state's shares are as our DFT code divides it among the atoms, and another division would give other shares.", "caution": "Some of these results are doubtful; see the notes after them.", "zero_of_the_shifts": "The blank only adds HfO₂ to HfO₂, which should shift nothing, yet its vacuum step lies 0.21 ± 0.05 V from that of the stack with no layer, for an unknown cause. So the zero of these shifts is unsure by about that much, and those from the blank were mostly more negative than the measured ones.", "threshold_shift_of_all_cells_V": {"mean": -0.239, "standard_error": 0.07, "cells": 127, "mean_from_the_stack_with_no_layer": -0.028}, "r2SCAN": {"vacuum_step_hafnia_less_silica_eV": -0.643, "slab_gap_eV": 3.942, "highest_filled_state_shares": {"O": 0.95, "Si": 0.0, "Hf": 0.05, "Nd": 0.0, "Sc": 0.0}, "lowest_empty_state_shares": {"O": 0.5, "Si": 0.0, "Hf": 0.5, "Nd": 0.0, "Sc": 0.0}, "threshold_shift_V": -1.348, "largest_force_left_eV_per_angstrom": 0.156, "dopants": {"Nd": {"effective_coordination_number": 5.34, "oxygen_bond_angstrom": 2.366, "share_of_its_oxygens_on_Si": 0.45, "share_of_its_oxygens_on_Hf": 0.73}, "Sc": {"effective_coordination_number": 4.72, "oxygen_bond_angstrom": 2.064, "share_of_its_oxygens_on_Si": 0.36, "share_of_its_oxygens_on_Hf": 0.73}}, "Si_O_Si_bridges": 44, "oxygens_on_one_Si": 8, "O_O_bonds": 0}, "structure_from_the_learned_potentials": {"cell_angstrom": [10.5, 10.5, 28.0], "elements": "O O O Si O O O Si Si Si O O O O Si O O O O O O O O O O Si Si O O O Si Si O Si O O Si O O O Si Si Si O Si O O Si O O O O O O O O Si O Si O O Si Si O Si O Si Si O Si O O O Hf O O Hf O O Hf O O O Hf O O Hf Hf Hf O O Hf Hf O O O Hf Hf O O O O O O O Hf O Hf Hf Hf O O O O O O O Hf O O Hf O O Hf O Hf O O O Hf Hf O Hf O O O O O O O O Hf Hf O O O Nd O O O Nd O Sc Sc", "tags": "1001110110101101100000101001101011100010000010100111001000101100001101112212211111121222211122112122221221111212122211112211211111112121122221211111111111", "positions_angstrom": [[7.811, 9.73, 12.208], [8.244, 7.063, 5.263], [1.873, 1.411, 7.082], [3.461, 4.005, 13.297], [3.681, 5.418, 12.478], [2.699, 6.221, 10.156], [1.326, 9.439, 7.351], [6.9, 7.281, 10.229], [9.821, 2.685, 9.722], [7.905, 9.722, 8.558], [7.393, 3.927, 11.644], [9.821, 8.393, 6.541], [8.05, 7.243, 11.473], [2.764, 2.794, 12.4], [4.308, 3.884, 6.471], [10.394, 8.921, 11.506], [6.15, 2.598, 9.685], [9.495, 9.501, 8.888], [7.973, 9.884, 5.347], [5.726, 4.216, 5.748], [7.394, 2.097, 5.615], [3.8, 10.243, 7.576], [0.388, 2.422, 13.35], [7.485, 3.846, 7.664], [7.401, 6.075, 9.255], [7.238, 3.66, 6.051], [0.405, 1.994, 6.831], [0.62, 2.673, 10.692], [8.565, 1.879, 10.388], [1.698, 5.361, 7.818], [3.809, 8.88, 13.081], [2.68, 9.256, 8.199], [4.387, 4.205, 10.516], [1.457, 9.514, 11.272], [6.475, 1.407, 12.019], [7.784, 0.582, 7.677], [1.443, 4.853, 6.287], [3.001, 4.612, 5.777], [4.856, 3.399, 13.925], [8.394, 4.509, 5.273], [8.338, 4.94, 8.522], [3.43, 1.327, 7.472], [1.965, 6.646, 8.757], [0.536, 7.417, 8.814], [6.389, 10.416, 12.658], [4.382, 4.26, 8.075], [9.354, 4.243, 9.555], [0.031, 8.687, 7.944], [7.431, 8.528, 7.52], [2.104, 9.56, 9.754], [1.485, 0.517, 11.861], [3.209, 9.795, 14.348], [0.649, 3.451, 6.194], [0.347, 5.81, 5.484], [7.036, 8.911, 9.788], [4.195, 2.248, 6.384], [9.213, 5.822, 5.799], [9.158, 5.789, 7.426], [7.14, 2.493, 10.988], [9.852, 1.128, 5.951], [4.476, 7.586, 13.743], [1.304, 2.115, 12.072], [8.248, 0.815, 6.123], [3.086, 7.684, 8.138], [8.273, 8.459, 6.104], [10.147, 2.132, 8.227], [4.073, 5.739, 10.927], [4.705, 3.216, 9.302], [3.798, 1.894, 8.944], [8.914, 8.547, 12.148], [2.489, 8.605, 12.145], [5.374, 6.785, 10.706], [9.202, 1.24, 20.461], [5.279, 10.076, 21.162], [0.385, 6.232, 18.74], [4.005, 2.934, 22.36], [5.478, 6.397, 20.85], [4.999, 4.957, 16.251], [9.498, 8.168, 19.927], [4.423, 4.513, 18.137], [8.582, 9.577, 17.646], [4.047, 7.912, 16.31], [6.847, 5.746, 14.238], [2.898, 7.959, 22.106], [9.073, 8.039, 13.673], [1.11, 4.61, 20.667], [5.372, 2.864, 20.819], [7.832, 1.197, 21.998], [0.441, 6.606, 20.649], [5.471, 2.824, 18.722], [9.708, 2.074, 16.172], [10.006, 0.25, 16.929], [2.658, 4.613, 21.969], [3.459, 9.914, 22.555], [8.944, 3.984, 20.066], [7.262, 7.102, 19.818], [0.04, 2.808, 20.926], [2.526, 0.98, 18.206], [6.077, 8.345, 21.651], [6.927, 6.184, 22.347], [3.864, 4.517, 20.324], [6.392, 4.582, 20.442], [0.018, 4.404, 16.705], [8.792, 9.718, 21.96], [1.204, 8.554, 21.197], [10.189, 3.527, 14.825], [0.549, 0.059, 18.607], [8.951, 3.292, 18.01], [8.242, 7.733, 18.128], [8.053, 7.818, 21.521], [8.282, 3.538, 14.259], [9.201, 2.867, 22.479], [2.501, 4.394, 14.549], [1.527, 2.943, 22.532], [1.628, 6.368, 22.41], [1.182, 0.951, 20.991], [4.289, 0.712, 17.249], [6.185, 1.108, 18.074], [0.362, 2.765, 18.833], [7.62, 4.343, 17.036], [10.289, 10.047, 20.398], [3.932, 7.987, 20.448], [4.95, 6.334, 18.805], [6.582, 3.958, 15.386], [6.216, 0.254, 22.737], [4.574, 8.242, 18.263], [1.76, 0.68, 16.41], [0.186, 9.175, 15.83], [2.768, 9.276, 18.06], [2.281, 9.083, 16.062], [1.278, 4.52, 18.207], [5.61, 9.796, 19.073], [7.964, 4.51, 21.845], [6.232, 10.318, 14.268], [6.495, 1.136, 20.433], [2.784, 5.527, 17.387], [8.832, 6.945, 16.414], [6.726, 2.949, 22.328], [9.357, 6.243, 21.857], [3.882, 1.138, 20.484], [4.083, 6.225, 22.369], [10.198, 7.162, 15.07], [2.757, 1.333, 22.13], [8.128, 1.54, 18.07], [10.015, 5.447, 13.982], [4.946, 9.722, 12.192], [6.409, 7.885, 15.044], [2.861, 3.032, 18.121], [6.18, 2.081, 16.137], [6.435, 8.005, 17.312], [4.371, 1.322, 14.98], [1.694, 7.23, 15.326], [8.168, 5.164, 12.956], [3.336, 6.044, 15.486]]}, "structure_after_r2SCAN": {"cell_angstrom": [10.5, 10.5, 28.0], "elements": "O O O Si O O O Si Si Si O O O O Si O O O O O O O O O O Si Si O O O Si Si O Si O O Si O O O Si Si Si O Si O O Si O O O O O O O O Si O Si O O Si Si O Si O Si Si O Si O O O Hf O O Hf O O Hf O O O Hf O O Hf Hf Hf O O Hf Hf O O O Hf Hf O O O O O O O Hf O Hf Hf Hf O O O O O O O Hf O O Hf O O Hf O Hf O O O Hf Hf O Hf O O O O O O O O Hf Hf O O O Nd O O O Nd O Sc Sc", "tags": "1001110110101101100000101001101011100010000010100111001000101100001101112212211111121222211122112122221221111212122211112211211111112121122221211111111111", "positions_angstrom": [[8.023, 9.94, 11.918], [8.244, 7.063, 5.263], [1.873, 1.411, 7.082], [3.366, 4.149, 13.258], [3.665, 5.576, 12.474], [2.703, 6.238, 10.147], [1.326, 9.439, 7.351], [6.927, 7.334, 10.204], [9.852, 2.722, 9.705], [7.905, 9.722, 8.558], [7.432, 4.078, 11.542], [9.821, 8.393, 6.541], [8.161, 7.385, 11.384], [2.794, 2.91, 12.322], [4.308, 3.884, 6.471], [10.543, 8.95, 11.461], [6.136, 2.618, 9.702], [9.495, 9.501, 8.888], [7.973, 9.884, 5.347], [5.726, 4.216, 5.748], [7.394, 2.097, 5.615], [3.8, 10.243, 7.576], [0.401, 2.606, 13.243], [7.485, 3.846, 7.664], [7.424, 6.096, 9.262], [7.238, 3.66, 6.051], [0.405, 1.994, 6.831], [0.686, 2.713, 10.609], [8.582, 1.959, 10.378], [1.698, 5.361, 7.818], [3.998, 9.11, 12.926], [2.68, 9.256, 8.199], [4.404, 4.269, 10.52], [1.558, 9.607, 11.245], [6.563, 1.585, 12.088], [7.784, 0.582, 7.677], [1.443, 4.853, 6.287], [3.001, 4.612, 5.777], [4.774, 3.663, 13.914], [8.394, 4.509, 5.273], [8.338, 4.94, 8.522], [3.43, 1.327, 7.472], [1.965, 6.646, 8.757], [0.536, 7.417, 8.814], [6.61, 10.509, 12.49], [4.382, 4.26, 8.075], [9.396, 4.28, 9.531], [0.031, 8.687, 7.944], [7.431, 8.528, 7.52], [2.136, 9.645, 9.715], [1.53, 0.603, 11.848], [3.441, 10.163, 14.077], [0.649, 3.451, 6.194], [0.347, 5.81, 5.484], [6.986, 8.955, 9.748], [4.195, 2.248, 6.384], [9.213, 5.822, 5.799], [9.158, 5.789, 7.426], [7.181, 2.624, 10.968], [9.852, 1.128, 5.951], [4.625, 7.812, 13.621], [1.339, 2.203, 12.021], [8.248, 0.815, 6.123], [3.086, 7.684, 8.138], [8.273, 8.459, 6.104], [10.147, 2.132, 8.227], [4.096, 5.813, 10.916], [4.689, 3.234, 9.324], [3.798, 1.894, 8.944], [9.04, 8.684, 12.074], [2.681, 8.745, 12.038], [5.402, 6.845, 10.685], [9.391, 2.011, 20.164], [5.468, 10.847, 20.865], [0.754, 7.063, 18.43], [4.194, 3.705, 22.062], [5.667, 7.168, 20.552], [5.241, 5.6, 15.91], [9.684, 8.93, 19.626], [4.613, 5.222, 17.823], [8.778, 10.426, 17.428], [4.166, 8.41, 16.078], [7.007, 6.039, 13.868], [3.087, 8.73, 21.809], [9.096, 8.326, 13.64], [1.299, 5.381, 20.369], [5.561, 3.635, 20.522], [8.021, 1.968, 21.7], [0.63, 7.377, 20.352], [5.63, 3.533, 18.396], [10.071, 2.804, 16.093], [10.284, 0.86, 16.576], [2.847, 5.384, 21.672], [3.648, 10.685, 22.257], [9.128, 4.787, 19.778], [7.43, 7.88, 19.519], [0.229, 3.579, 20.629], [2.733, 1.671, 17.797], [6.267, 9.116, 21.354], [7.116, 6.955, 22.05], [4.053, 5.288, 20.027], [6.582, 5.353, 20.145], [0.197, 5.362, 16.318], [8.981, 10.489, 21.663], [1.393, 9.325, 20.899], [10.591, 4.06, 14.591], [0.758, 0.834, 18.291], [9.113, 4.021, 17.763], [8.361, 8.577, 17.866], [8.242, 8.589, 21.224], [8.568, 3.978, 14.128], [9.39, 3.638, 22.182], [2.278, 4.582, 14.387], [1.716, 3.714, 22.234], [1.818, 7.139, 22.113], [1.371, 1.722, 20.694], [4.499, 1.355, 16.91], [6.389, 1.792, 17.822], [0.522, 3.601, 18.543], [7.749, 4.979, 16.725], [10.479, 10.818, 20.101], [4.121, 8.758, 20.151], [5.132, 7.056, 18.487], [6.798, 4.395, 15.138], [6.405, 1.025, 22.44], [4.741, 8.959, 17.976], [1.951, 1.192, 16.021], [0.338, 9.595, 15.682], [2.94, 9.943, 17.75], [2.415, 9.57, 15.794], [1.46, 5.287, 17.882], [5.795, 10.526, 18.811], [8.153, 5.281, 21.548], [6.523, 10.332, 14.095], [6.684, 1.906, 20.136], [3.0, 6.132, 17.002], [8.832, 7.56, 16.259], [6.915, 3.72, 22.03], [9.546, 7.014, 21.56], [4.071, 1.908, 20.186], [4.272, 6.996, 22.071], [10.359, 7.428, 15.016], [2.947, 2.104, 21.833], [8.26, 2.362, 17.918], [10.222, 5.902, 13.667], [5.171, 9.847, 12.005], [6.647, 8.063, 14.917], [3.015, 3.706, 17.808], [6.549, 2.47, 15.821], [6.585, 8.858, 17.024], [4.864, 1.515, 14.658], [1.851, 7.707, 14.986], [8.389, 5.397, 12.708], [3.546, 6.606, 15.085]]}, "notes_on_the_results": {"known_limit": "Where our DFT code holds a lanthanide's 4f shell in the core, it uses pslibrary's PAW files with an added f projector. That projector was set by agreement with VASP, so a repeat in VASP isn't wholly independent. "}, "run_times": ["melt and quench of 2 cells with the learned potential PET-MAD, 64 runs (154 atoms): 2,997 to 4,966 s each on 4 vCPUs (AMD EPYC, Intel Xeon).", "r²SCAN relaxation in our DFT code, 128 runs (154 atoms): 98 to 805 s each on 16 vCPUs (AMD EPYC, Intel Xeon).", "HSE06 single point in our DFT code, 4 runs (154 atoms): 372 to 585 s each on 16 vCPUs (AMD EPYC)."]}